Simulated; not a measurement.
{"step": "Ta(N(CH3)2)3(NH)* → Ta(N(CH3)2)2(NH)* + N(CH3)2*", "face": "ε-TaN(10-11)", "about": "Part of a network of reactions for the thermal atomic layer deposition of TaN on itself. The slab was cut from the crystal at rev-vdW-DF2's lattice (a = 5.210, c = 2.913 Å), and is 9.2 Å thick, with its lowest 58% of atoms held and N outermost. In rev-vdW-DF2 it had the lowest surface energy of 12 endings with the film's own formula, of 4 low-index faces that aren't polar, each in its smallest cell. In rev-vdW-DF2's tests of this slab with Cl, CO and an adatom, a finer k-mesh than the energies' moved an energy of adsorption by up to 0.02 eV (0.7%), a wider cell (where the site was the same) by 0.006 eV (0.3%), and more held layers by 0.03 eV (1.1%), where the percentages are of those energies' mean size. Vibrations are taken on a rigid slab, so by the reduced mass the stretch of a bond to one of its N, other than H's, can be a quarter or more too low. The film is taken to be this form of the crystal, though it may grow in another, or be amorphous.", "method": "Plane-wave PAW DFT in our DFT code. rev-vdW-DF2 made the structures and vibrations, from starts that learned potentials proposed, and r²SCAN+rVV10, optB88-vdW and RPBE are single points on those structures. optB88-vdW is close kin to rev-vdW-DF2, so their agreement shows little, and RPBE has no dispersion, so it binds large fragments too weakly. A star marks what is adsorbed. Each fragment is alone in its cell on a clean face, where a film that grows is crowded and rough. Energies are electronic, with no zero-point energy unless they say so. The slab is Ta84N84, with its lowest 98 atoms held, in a cell of 1.96 nm² by 27.5 Å, with a dipole correction. Its k-mesh is 2×2 shifted for structures and 2×2 shifted for energies, which are extrapolated from a Gaussian smearing of 0.2 eV. Each energy had a search for lower electronic states. rev-vdW-DF2's also tested for a magnet, and the other methods have spin only where it found one. Wavenumbers are with the slab held still, so by the reduced mass the stretch of a bond to one of its atoms is too low, by up to about half where that atom is much the lighter. Reactants and products are each at their lowest found, and apart, from runs that aren't among those timed here. Atoms count as bonded within 1.22 times the sum of their covalent radii plus 0.1 Å, and hollows of different stacking aren't told apart.", "search": "The learned potential PET-MAD began 18 scans and 40 guesses with the bonds half made, and refined the lowest, which it also tried at 24 other places. Another learned potential climbed from 32 copies of the lowest tops. DFT tried 4 of the lowest paths, and a lower one may exist. Moves between sites and conformers are taken to be faster than the step. One calculator jumped between all these structures, which is the likely cause of any warning on its trajectory's energy.", "known_errors": ["Against 15 barriers of small molecules on Ru, Rh, Ir and NiAl, derived from measurements (three are those of functionals that match molecular beams, one of them RPBE), the mean absolute error was 0.41 eV (46% of the mean size) in rev-vdW-DF2, 0.50 (55%) in r²SCAN+rVV10, 0.35 (39%) in optB88-vdW and 0.16 (18%) in RPBE. On average rev-vdW-DF2 put the 7 from the gas 0.56 eV (77%) too low, the 5 splittings on the surface 0.29 eV (31%) too low and the 3 recombinations 0.28 eV (22%) too high. In rev-vdW-DF2, 29 differences between them of over 0.2 eV (0.87 on average) were 58% off, and 86% had the right sign. So rev-vdW-DF2 missed our pass mark (0.2 eV and 25%, with differences under 50% off and 85% right in sign). RPBE met it. Trends between faces are barely tested. No measured case had a halogen, a precursor or a large ligand, or was on Mo or a silicide.", "In all 26 whole reactions that were checked against tabulated enthalpies (of metal halides, carbonyls and RuO₄), all four methods put the way from the gaseous precursor to the film too far uphill, by a mean 1.6 to 1.9 eV a molecule (47% to 57% of the mean size). Their spread doesn't show this error, and how it's shared among the steps is unknown.", "A random 162 steps were searched again on PET-MAD alone, about three times as hard and from another seed. In rev-vdW-DF2 its top was over 0.1 eV lower (about 14% of a typical barrier) in 24, and that much higher in 11. Only 10 of the lower ones were converged saddles that lead to the products, and those were at most 0.5 eV lower.", "As a test of the program alone, VASP made r²SCAN+rVV10 single points on the same structures for 1099 steps of smaller fragments without spin. Its barriers differed from our DFT code's by a mean 0.004 eV (0.6% of their mean size), and by at most 0.03."], "outcome": "In DFT a rough band between a minimum of the reactants and one of the products showed no saddle above both, so the top is the highest minimum on it.", "top_above_the_reactants_eV": {"rev-vdW-DF2": 0.43, "r²SCAN+rVV10": 0.45, "optB88-vdW": 0.41, "RPBE": 0.36, "range": "0.09 eV, 22% of their mean size (0.04 eV without RPBE)"}, "reaction_energy_eV": {"rev-vdW-DF2": -0.9, "r²SCAN+rVV10": -0.94, "optB88-vdW": -0.91, "RPBE": -1.05, "range": "0.15 eV, 16% of their mean size (0.04 eV without RPBE)", "signs": "agree"}, "rates": {"about": "By transition-state theory, at kT/h over the highest in free energy of the top and the two sides, with no tunnelling, diffusion or count of equivalent paths. Where two fragments meet, a constant is per site, and is to be multiplied by both coverages. The adsorbate's atoms vibrate harmonically on a rigid slab, with imaginary modes and those under 50 cm⁻¹ raised to that, which understates the entropy of what is loosely bound.", "°C": [200, 300, 400], "forward": {"rev-vdW-DF2_zero_point_change_to_the_top_eV": 0.0, "rev-vdW-DF2_prefactor_over_the_top_at_300_°C_per_s": "6.3e+13", "log10_rate_constant_per_s": {"rev-vdW-DF2": [9.1, 10.0, 10.7], "r²SCAN+rVV10": [8.9, 9.9, 10.6], "optB88-vdW": [9.3, 10.2, 10.8], "RPBE": [9.9, 10.7, 11.3], "range": [1.0, 0.8, 0.7], "range_without_RPBE": [0.4, 0.3, 0.2]}}, "backward": {"rev-vdW-DF2_zero_point_change_to_the_top_eV": 0.04, "rev-vdW-DF2_prefactor_over_the_top_at_300_°C_per_s": "3.6e+12", "log10_rate_constant_per_s": {"rev-vdW-DF2": [-2.2, 0.4, 2.3], "r²SCAN+rVV10": [-2.8, 0.0, 1.9], "optB88-vdW": [-2.0, 0.6, 2.4], "RPBE": [-2.9, -0.2, 1.7], "range": [0.9, 0.8, 0.7], "range_without_RPBE": [0.8, 0.6, 0.5]}}}, "in_rev-vdW-DF2": {"apart": {"Ta(N(CH3)2)3(NH)*": "Ta to 1 N and 4 Ta; N to 1 Ta; N to 2 Ta", "Ta(N(CH3)2)2(NH)*": "Ta to 1 N and 4 Ta; N to 1 Ta; N to 2 Ta", "N(CH3)2*": "N to 1 Ta"}, "along_the_path": {"before": {"eV_against_the_top_on_the_structures_mesh": -0.16, "parting_Ta1–N15_Å": 2.36, "bonded": "Ta to 1 N and 4 Ta; N to 1 Ta (×3)"}, "top": {"eV_against_the_top_on_the_structures_mesh": 0.0, "parting_Ta1–N15_Å": 3.37, "bonded": "Ta to 1 N and 4 Ta; N to 1 Ta (×3)"}, "after": {"eV_against_the_top_on_the_structures_mesh": 0.0, "parting_Ta1–N15_Å": 3.37, "bonded": "Ta to 1 N and 4 Ta; N to 1 Ta (×3)"}}, "at_the_top": {"bonds_to_the_slab_Å": {"Ta1–N(s)": [2.18], "Ta1–Ta(s)": [2.82, 2.98, 3.28, 3.51], "N6–Ta(s)": [2.2], "N15–Ta(s)": [2.06], "N29–Ta(s)": [2.05]}, "own_bonds_Å": {"Ta1–N6": 2.2, "C2–N6": 1.48, "N6–C7": 1.49, "C11–N15": 1.46, "N15–C16": 1.46, "Ta1–N24": 1.98, "C20–N24": 1.46, "N24–C25": 1.45, "Ta1–N29": 1.96}, "bader_charge_e": -0.68, "bader_charges_e": {"Ta1": 1.82, "C2": 0.31, "N6": -1.18, "C7": 0.29, "C11": 0.32, "N15": -1.14, "C16": 0.34, "C20": 0.33, "N24": -1.15, "C25": 0.35, "N29": -1.36}, "work_function_eV": {"clean": 4.27, "with_it": 3.58}, "d_band_centre_of_the_bonded_atoms_when_clean_eV": 0.9, "largest_move_of_a_slab_atom_Å": 0.21, "wavenumbers_cm-1": "46 64 70 82 87 97 111 125 126 147 169 176 180 206 210 230 259 265 277 285 287 291 298 304 313 320 354 435 492 517 531 537 585 655 760 899 931 937 1009 1031 1043 1057 1061 1075 1092 1105 1112 1119 1126 1151 1197 1212 1245 1381 1382 1382 1400 1404 1406 1409 1418 1420 1425 1426 1433 1436 1438 1442 1444 1455 1463 2845 2864 2869 2871 2875 2881 2884 2916 2920 2921 2942 2945 2947 2947 3029 3032 3042 3066 3404", "structure_Å": "Ta1 0.00 0.00 1.40; C2 0.20 -3.02 2.30; H3 -0.70 -3.22 1.73; H4 -0.08 -2.74 3.34; H5 0.80 -3.95 2.34; N6 1.00 -1.94 1.68; C7 2.25 -1.80 2.47; H8 2.88 -1.00 2.07; H9 2.82 -2.75 2.44; H10 2.01 -1.57 3.52; C11 -3.87 1.02 2.22; H12 -3.58 0.63 3.22; H13 -4.80 1.61 2.35; H14 -4.11 0.17 1.57; N15 -2.81 1.85 1.66; C16 -2.58 2.97 2.57; H17 -3.39 3.72 2.49; H18 -1.63 3.48 2.34; H19 -2.56 2.61 3.61; C20 -0.05 1.09 4.08; H21 0.62 0.71 4.88; H22 -0.89 0.37 3.98; H23 -0.48 2.05 4.41; N24 0.66 1.22 2.82; C25 1.74 2.19 2.86; H26 2.27 2.20 1.89; H27 1.36 3.21 3.07; H28 2.47 1.93 3.65; N29 -1.72 -0.92 1.24; H30 -2.47 -0.99 1.93; Ta(s) 0.36 0.90 -1.25; Ta(s) -2.03 -1.50 -0.70; Ta(s) -2.37 1.90 -0.35; Ta(s) 1.31 -1.89 -0.50; N(s) 1.76 0.08 0.12"}}, "notes": ["Whatever has over nine atoms other than H is in a wider cell than the rest. Each energy is taken against its own cell's clean slab.", "Another path has a saddle in rev-vdW-DF2, at +0.78 eV from this top."], "run_times": ["a search for a fragment's poses with the learned potential PET-MAD (198 atoms): 2,008 s on 16 vCPUs (Intel Xeon).", "a search for a step's saddles with the learned potential PET-MAD (198 atoms): 2,285 s on 16 vCPUs (AMD EPYC).", "rev-vdW-DF2 search for a saddle and its ends in our DFT code, with the learned potential PET-MAD choosing the steps (198 atoms): 7,979 s on 16 vCPUs (AMD EPYC).", "rev-vdW-DF2 relaxation of a slab in our DFT code (168 atoms): 202 s on 16 vCPUs (Intel Xeon).", "a run of our DFT code that needed more memory, 2 runs (168 to 198 atoms): 312 to 422 s each on 16 vCPUs (AMD EPYC).", "rev-vdW-DF2 single point on a slab in our DFT code, with a search for lower electronic states, 2 runs (168 to 198 atoms): 890 to 1,231 s each on 32 vCPUs (AMD EPYC, Intel Xeon).", "r²SCAN+rVV10 single point on a slab in our DFT code, with a search for lower electronic states, 2 runs (168 to 198 atoms): 1,000 to 1,251 s each on 16 vCPUs (Intel Xeon).", "optB88-vdW single point on a slab in our DFT code, with a search for lower electronic states, 2 runs (168 to 198 atoms): 211 to 496 s each on 16 vCPUs (AMD EPYC, Intel Xeon).", "RPBE single point on a slab in our DFT code, with a search for lower electronic states, 2 runs (168 to 198 atoms): 431 to 708 s each on 16 vCPUs (Intel Xeon).", "rev-vdW-DF2 single point on a slab in our DFT code, with a search for lower electronic states (168 atoms): 192 s on 16 vCPUs (AMD EPYC).", "searches for saddles and their ends with a learned potential, and not DFT (198 atoms): 40 s on one shared H100.", "rev-vdW-DF2 force constants of an adsorbate by finite differences in our DFT code, 5 runs (198 atoms): 3,309 to 13,103 s each on 16 vCPUs (AMD EPYC, Intel Xeon)."]}